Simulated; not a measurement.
{"formula": "CsUSe3", "space_group": "Pm-3m", "property": "relaxed structure and formation energy", "method": {"name": "r²SCAN+rVV10", "program": "dft", "known_error": "On compounds of Pa to Cm in our tests, with or without rVV10, it missed over 50 measured formation enthalpies by 0.07 to 0.08 eV per atom and 147 volumes by 2.2% on average. Its competing phases and elements may have used any of our builds. Put on one zero, their energies agreed within 0.13 meV per atom in nine of ten, but about one magnetic run in fifty ended in another state."}, "notes": ["A learned potential took the relaxation's first steps, and DFT finished it. No distortion of lower symmetry was looked for, except any that an order of spins or orbitals brings, so the crystal may be unstable against one.", "The values with spin–orbit coupling rest on a further run, with no atom moved and the spins started along c. All the others leave it out. With Pa to Cm we haven't tested the coupling's effect on the formation energy against measurement, and it can differ much between functionals and between programs.", "The hull is built from a list of measured and predicted phases of these elements, in the same method. Most of those were relaxed by a learned potential and then loosely by DFT, which in a few left the potential's cell as it was.", "In our tests the cohesive energies of Th to Cm missed by up to 1 eV per atom.", "The formation energy is relative to bcc Cs, α-U and trigonal Se.", "Our list of phases has no other structure of this formula, so none was compared.", "A partly filled 5f shell has several states in r²SCAN, and a calculation can end in one that is up to 0.1 eV per atom above the lowest, with another gap and another ranking of the magnetic orders.", "The moments on uranium are the spins alone, without the orbital moment, which opposes the spin and is usually as large or larger. The real moments on uranium, and their order, may be quite different, or they may vanish.", "Uranium has no stable isotope, so this crystal is radioactive.", "Its gap is called direct or indirect in the zone of the magnetic cell, which is twice as large as the crystal's primitive cell and folds its bands. r²SCAN puts the filled 5f levels of uranium too high and the empty ones too low, so the real gap may be much wider than r²SCAN's.", "Its two gaps alone don't show whether spin–orbit coupling has inverted the bands.", "With spin–orbit coupling a gap in r²SCAN+rVV10 is usually too narrow, unless the bands are inverted, so it needn't be nearer the real one than the gap without.", "r²SCAN+rVV10 can choose the wrong magnetic order, or give one to a crystal that really has none."], "values": {"formation_energy_eV_per_atom": -1.48, "energy_above_hull_meV_per_atom": 0, "cohesive_energy_eV_per_atom": 4.46, "band_gap_eV": 0.56, "gap_is_direct": false, "least_direct_gap_eV": 0.62, "density_g_per_cm3": 6.22, "volume_Å3_per_atom": 32.43, "magnetic_order": "antiferromagnetic", "kind_of_order_is_decided_in_this_method": true, "net_moment_μB_per_formula_unit": 0.0, "formation_energy_with_spin_orbit_eV_per_atom": -1.494, "band_gap_with_spin_orbit_eV": 0.3, "dimensions_of_bonding": 3, "is_polar": false, "nearest_neighbours_Å": {"U–Se": 2.73, "Cs–Se": 3.86}, "neighbours": {"Cs": "12 Se at 3.86 Å [CsSe₁₂ cuboctahedron]", "U": "6 Se at 2.73 Å [USe₆ octahedron]", "Se": "2 U at 2.73 Å (180° apart) and 4 Cs at 3.86 Å"}, "lowest_mixture_of_other_formulas": [{"formula": "CsU2Se6", "space_group": "Immm", "share_of_atoms": 0.514, "formation_energy_eV_per_atom": -1.38, "structure_is_from": "our own calculations"}, {"formula": "Cs2U2Se5", "space_group": "Cmce", "share_of_atoms": 0.257, "formation_energy_eV_per_atom": -1.59, "structure_is_from": "Alexandria"}, {"formula": "Cs3USe4", "space_group": "P2/c", "share_of_atoms": 0.229, "formation_energy_eV_per_atom": -1.49, "structure_is_by_analogy": true}], "energy_above_that_mixture_meV_per_atom": -21}, "structure": {"cell": {"a": 5.453}, "sites": [["Cs", "1a", 0, 0, 0], ["U", "1b", 0.5, 0.5, 0.5], ["Se", "3c", 0, 0.5, 0.5]], "relaxed_in": "r²SCAN+rVV10", "before_relaxation": {"source": "a calculated one from the Alexandria database", "space_group": "Pm-3m", "cell": {"a": 5.508}, "sites": [["Cs", "1a", 0, 0, 0], ["U", "1b", 0.5, 0.5, 0.5], ["Se", "3c", 0, 0.5, 0.5]]}}, "notes_on_the_results": {"notes": ["Through its 6 Se, U shares corners with 6 U (U–Se–U 180°). That count leaves out Cs.", "The relaxed crystal is itself among the listed phases, one from Alexandria."]}, "run_times": {"relaxation_and_ground_state": ["The learned potential PET-OMat, first guess at the structure, which DFT may not use (5 atoms): 7 s on 4 vCPUs (AMD EPYC).", "r²SCAN+rVV10 single point, 8 runs (spin-polarised): from 13 s (5 atoms, 54 k-points) to 51 s (5 atoms, 9×9×9 k-mesh) on 4 vCPUs, summing to 4.5 min.", "r²SCAN+rVV10 relaxation (5 atoms, 256 k-points, spin-polarised, 4 steps): 72 s on 4 vCPUs (Intel Xeon).", "r²SCAN+rVV10 relaxation, 3 runs (spin-polarised): from 34 s (10 atoms, 4×4×4 k-mesh, 4 steps) to 60 s (5 atoms, 250 k-points, 7 steps) on 16 vCPUs, summing to 2.5 min.", "r²SCAN+rVV10 single point, 5 runs: from 10 s (5 atoms, 256 k-points, light settings) to 24 s (10 atoms, 128 k-points, spin-polarised, light settings) on 4 vCPUs (Intel Xeon), summing to 77 s.", "r²SCAN+rVV10 single point with band energies, 2 runs (10 atoms, 5×5×5 k-mesh, spin-polarised): 6 s (bands at 18 k-points) and 12 s (bands at 33 k-points) on 16 vCPUs.", "r²SCAN+rVV10 single point with band energies (10 atoms, 4×4×4 k-mesh, bands at 10 k-points, spin-polarised): 21 s on 4 vCPUs (Intel Xeon).", "r²SCAN+rVV10+SOC single point with band energies, 2 runs (10 atoms, 4×4×4 k-mesh): 21 s (bands at 10 k-points) and 24 s (with a search for the band edges over many further k-points) on 16 vCPUs.", "Together these used 86 vCPU-minutes."]}}